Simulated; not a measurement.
{"formula": "Sr2Al2O5", "space_group": "Ima2", "property": "spontaneous polarisation and its reversal", "method": {"name": "r²SCAN, by the Berry phase along a path from a relaxed non-polar structure, at 0 K", "program": "The DFT code, with our own scripts for that structure, the path, the branch and the barrier", "known_error": "In our tests on 22 ferroelectric phases, the polarisation at 0 K was typically 28% from the one measured at finite temperature and usually too high, by half or more in all five with barriers under 5 meV per atom. At worst it was 6.6 times the measured one in SrBi₂Ta₂O₉ and 3.5 times in Sn₂P₂S₆, or 1.9 and 2.3 times other published values, which we took up only after seeing those misses. No measurement tests the barrier or the field."}, "notes": ["The polarisation is the change from the reference, a non-polar structure halfway to the reversed crystal, on the one branch that the Berry phase follows over 6 points of a path from there to the crystal, which are interpolated and not relaxed. It is the charge that this route carries, and one that moves other atoms, or turns whole molecules, can give another size or the opposite sign.", "The reference was relaxed with its symmetry held, and is given with its own axes, origin and order of sites.", "The reference is the top of the path. Another route could be easier.", "The ideal field comes from the path's steepest slope of the energy against the polarisation, with the whole crystal turning over at once. Real crystals switch at far lower fields, by moving the walls between domains, if they don't break down first.", "The remaining notes are on the crystal's structure and ground state.", "The gap in r²SCAN is typically 20 to 30% too narrow, by our tests."], "caution": "Some of these results are doubtful; see the notes after them.", "values": {"spontaneous_polarisation_μC_per_cm2": 2.6, "switching_barrier_upper_bound_meV_per_atom": 5.2, "polar_well_depth_upper_bound_meV_per_atom": 5.2, "ideal_switching_field_upper_bound_MV_per_cm": 40.7, "its_components_along_the_axes_μC_per_cm2": {"c": -2.6}, "quanta_between_branches_μC_per_cm2": {"c": 38.9}, "shifts_along_the_polarisation_Å": {"Sr": 0.05, "Al1": 0.07, "Al2": -0.08, "O1": -0.38, "O2": 0.06, "O3": 0.13}, "reference_band_gap_eV": 3.2, "reference_energy_above_the_crystal_meV_per_atom": 5.2, "reference_structure": {"space_group": "Imma", "cell": {"a": 5.482, "b": 14.518, "c": 5.577}, "sites": [["Sr", "8h", 0, 0.1147, 0.5032], ["Al", "4a", 0, 0, 0], ["Al", "4e", 0, 0.25, 0.0607], ["O", "4c", 0.25, 0.25, 0.25], ["O", "8g", 0.25, 0.0098, 0.25], ["O", "8h", 0, 0.14, 0.9359]]}}, "structure": {"cell": {"a": 14.867, "b": 5.547, "c": 5.423}, "sites": [["Sr", "8c", 0.1116, 0.0122, 0], ["Al", "4a", 0, 0, 0.4963], ["Al", "4b", 0.25, 0.572, 0.0237], ["O", "4b", 0.25, 0.6739, 0.33], ["O", "8c", 0.0072, 0.7478, 0.2474], ["O", "8c", 0.1414, 0.0489, 0.4858]], "relaxed_in": "r²SCAN", "starting_structure": "a calculated one from the Alexandria database"}, "ground_state": {"method": "r²SCAN", "program": "dft", "energy_above_hull_meV_per_atom": 52, "magnetic_order": "none"}, "notes_on_the_results": {"notes": ["The shifts of the crystal's sites run from the reference to the crystal, and are measured from the mean of the O atoms. The largest shift in any direction is 0.57 Å, of O.", "The path has a gap at every point that was calculated.", "The search went on to far references, which take a large shear, or a shift of over 1.2 Å for some atom or 0.56 Å as a root mean square. Their paths' values are printed only for comparison, since a real crystal may well not switch by so long a route.", "A far one, in space group P4/mmm, lies 286 meV per atom above the crystal. Its unrelaxed path's barrier is 286 meV per atom, and it carries 36.2 μC/cm².", "A far one, in space group Imma, lies 5.2 meV per atom above the crystal. Its unrelaxed path's barrier is 387 meV per atom, and it carries 80.4 μC/cm²."]}, "run_times": {"this_property": ["r²SCAN relaxation, 3 runs (18 atoms): from 9 s (75 k-points, 2 steps) to 17 s (36 k-points, 9 steps) on 4 vCPUs (AMD EPYC), summing to 36 s.", "r²SCAN relaxation, 2 runs (18 atoms): 7 s (48 k-points, 4 steps) and 9 s (36 k-points, 10 steps) on 16 vCPUs (AMD EPYC).", "r²SCAN single point, 4 runs: from 9 s (9 atoms, 384 k-points) to 14 s (18 atoms, 200 k-points) on 4 vCPUs (AMD EPYC), summing to 46 s.", "r²SCAN single point with band energies, 2 runs (18 atoms, 48 k-points, bands at 62 k-points): 7 to 8 s each on 16 vCPUs (AMD EPYC).", "r²SCAN single point with band energies, 4 runs: from 6 s (9 atoms, 100 k-points, bands at 13 k-points) to 10 s (9 atoms, 100 k-points, bands at 78 k-points) on 4 vCPUs (AMD EPYC), summing to 36 s.", "r²SCAN single point with Berry-phase polarisation, 26 runs (18 atoms): from 34 s (5×5×5 k-mesh) to 71 s (6×6×6 k-mesh) on 4 vCPUs (AMD EPYC), summing to 21 min.", "The learned potential PET-OMat, screening of polarisation-switching paths (18 atoms, 2 paths): 15 s on 4 vCPUs (AMD EPYC).", "Together these used 1.7 vCPU-hours."]}}